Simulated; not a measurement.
{"formula": "YBiSe3", "space_group": "P2_1/m", "property": "point defect", "of": {"defect": "Y vacancy"}, "method": {"name": "HSE06 supercell at one k-point, with the atoms held where r²SCAN+rVV10 left them after a search in PBEsol, and corrected for its size", "program": "VASP 6.6.1, with our DFT code for the band gap and the permittivities, and pydefect 0.10.1 for the correction"}, "notes": ["Charges from +1 to −3 were calculated, in a supercell of 50 atoms whose images lie 10.9 Å apart. There, at one mean-value k-point, away from Γ, VASP relaxed 33 defect structures with PBEsol, and then, with r²SCAN+rVV10, the best at each charge that the defect held. A relaxation stops, often at its first step in the second functional, once it is predicted to gain under 4 meV more in the first or 8 meV in the second, and that gain is counted. One that runs out of steps may have up to 50 meV left. The size correction (after Kumagai and Oba) uses a static permittivity of 12 to 38 by axis.", "At a charge of −1 or above, the vacancy's holes can bond the anions around it in many ways. So further starting structures brought those anions together, or moved one towards the empty site. The most promising new structures, if any, were also relaxed in r²SCAN+rVV10, and count where it finds them clearly lower. A still lower one isn't ruled out.", "Only the nearest neighbours are listed, so longer bonds may be left out.", "The remaining notes are on the crystal's structure and ground state.", "Without spin–orbit coupling, the gap in r²SCAN+rVV10 of a compound of Pb, Bi or Po can be far wider than the real one, as it is in PbTe and Bi₂Te₃.", "With spin–orbit coupling a gap in r²SCAN+rVV10 is usually too narrow, so it needn't be nearer the real one than the gap without."], "caution": "Some of these results are doubtful; see the notes after them.", "structure": {"cell": {"a": 7.117, "b": 4.118, "c": 10.389, "beta": 100.81}, "sites": [["Y", "2e", 0.235, 0.25, 0.4784], ["Bi", "2e", 0.3505, 0.25, 0.8555], ["Se", "2e", 0.5559, 0.25, 0.3531], ["Se", "2e", 0.748, 0.25, -0.0154], ["Se", "2e", 0.9761, 0.25, 0.6638]], "relaxed_in": "r²SCAN+rVV10", "starting_structure": "a calculated one from the Alexandria database"}, "values": {"host_band_gap_eV": 1.92, "stable_charges": [1, -1, -3], "further_charges_may_be_stable": true, "transition_levels": [{"charges": "+1/-1", "above_valence_band_eV": 0.62, "below_conduction_band_eV": 1.3}, {"charges": "-1/-3", "above_valence_band_eV": null, "below_conduction_band_eV": null}]}, "ground_state": {"method": "r²SCAN+rVV10", "program": "our DFT code", "energy_above_hull_meV_per_atom": 36, "magnetic_order": "none"}, "notes_on_the_results": {"notes": ["VASP then ran HSE06 on five of the defect's structures and on the perfect cell, with the atoms held. Those are the states that were stable in r²SCAN or might become so, and the hybrid hasn't tested any other charge. The valence-band top is the perfect cell's highest level, moved by r²SCAN's step from its k-point to the true top, and the gap of 1.9 eV is HSE06's by our DFT code. These values leave out spin–orbit coupling, which narrows the ground state's gap by 0.78 eV.", "A hybrid can put a charge's structures and spins in another order than r²SCAN+rVV10 does, and tends to favour bonds between anions. So any other one that r²SCAN+rVV10 had relaxed was to be repeated too, if by r²SCAN+rVV10's differences of energy it would come within 0.2 eV of being stable in HSE06, or within 0.8 eV where it has more such bonds than r²SCAN+rVV10's choice. That added one run, at a charge of +1, but that changes none of the stable states.", "As the Fermi level rises through the gap, the defect's charge goes from +1 to −1, then −3. (+1/−1) lies 0.62 eV above the valence-band top and 1.30 eV below the conduction-band bottom. It takes more than one electron at once (negative U), and there the charge 0 lies 0.47 eV higher.", "At a charge of −3, its 6 nearest Se (at first 2.80 to 2.92 Å away) move by up to 0.4 Å outwards and 0.1 Å inwards. At a charge of −1, its 6 nearest Se (at first 2.80 to 2.92 Å away) move by up to 0.4 Å outwards and 0.8 Å inwards, and two Se have formed a bond of 2.40 Å. At a charge of +1, one Se atom nearby moves 2.4 Å, into the empty site, and then has 2 Se at 2.43 to 2.45 Å.", "The study in r²SCAN has these doubts, which the hybrid hasn't tested. With the Fermi level at the valence-band top, Bi on Y's site and a distant vacancy of Bi together cost 0.8 eV less, so there this vacancy may turn into such a pair.", "Separate calculations, on this crystal or similar ones, suggest that, at a charge of +1, 0 or −1, the vacancy may have a lower structure than this search found. So the values that this is estimated to change most aren't given, and others may be off by some tenths of an eV. The other values and notes are for the structures that were found, which may persist behind a barrier that wasn't calculated."], "on_the_method": {"known_error": "This sort of defect wasn't checked systematically, but donors' levels deeper than 0.1 eV were 0.3 eV from measured ones on average, and anion vacancies' 0.5 eV."}}, "run_times": {"this_property": ["Our DFT code, r²SCAN single point, 2 runs (10 atoms): 10 s (36 k-points) and 18 s (144 k-points) on 4 vCPUs (AMD EPYC).", "Our DFT code, r²SCAN single point with band energies (10 atoms, 36 k-points, bands at 89 k-points): 8 s on 16 vCPUs (AMD EPYC).", "Our DFT code, r²SCAN single point with band energies, 2 runs (10 atoms, 36 k-points): 14 s (bands at 19 k-points) and 16 s (bands at 41 k-points) on 4 vCPUs (AMD EPYC).", "Our DFT code, HSE06 single point with band energies (10 atoms, 36 k-points, bands at 5 k-points): 2.4 min on 16 vCPUs (AMD EPYC).", "Our DFT code, r²SCAN single point with band energies (10 atoms, 72 k-points, bands at 4 k-points): 16 s on 4 vCPUs (AMD EPYC).", "Our DFT code, r²SCAN DFPT Γ-point phonons, permittivity and Born charges with their ground state (10 atoms, 48 k-points, further k-points of its own for the field's response): 1.7 min on 16 vCPUs (AMD EPYC).", "pydefect, finite-size charge corrections, 46 runs: 2 to 7 s each on 4 vCPUs (AMD EPYC), summing to 2.4 min.", "Its runs, timed or not, include those on the perfect crystal, and the semilocal search for the defect's structures."]}}